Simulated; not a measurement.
{"formula": "GaPO4", "space_group": "C222_1", "property": "Seebeck coefficient against doping and temperature", "of": {"carriers": "holes"}, "method": {"name": "Boltzmann equation at a constant relaxation time, on r²SCAN's bands with spin–orbit coupling", "program": "The DFT code and BoltzTraP2 26.3.1", "known_error": "In our only tests with gaps over 1 eV in r²SCAN, on three oxides and TiCoSb, whose gaps reach 2.2 eV, it fell short of all 14 measured coefficients, typically by a third."}, "notes": ["BoltzTraP2 interpolated the bands from 111 k-points that symmetry leaves distinct, and misses further points near the edges by about 1 meV.", "Each mass is that of one parabolic band with as many holes and the same conductivity or Seebeck coefficient.", "The values without an axis are for grains of all orientations side by side.", "While one sign of carrier conducts, the coefficient depends on how the relaxation time changes with energy, and not on its length. The second set of values has scattering in proportion to the density of states, which in doped crystals missed measurements by more, nearly always falling short, and sometimes had the wrong sign.", "Doping only moves the Fermi level in the static crystal's bands, which is crude at 10²¹ per cm³. Phonon drag and polarons are left out, and whether the crystal can be so doped or so heated isn't calculated.", "The remaining notes are on the crystal's structure and ground state.", "A real form can lie above another if it is made at high pressure or temperature. DFT can also misrank two forms, as r²SCAN puts rutile above anatase, and hcp Co above bcc.", "The gap in r²SCAN is typically 20 to 30% too narrow, by our tests."], "caution": "Some of these results are doubtful; see the notes after them.", "structure": {"cell": {"a": 6.963, "b": 6.986, "c": 6.887}, "sites": [["Ga", "4a", 0.1842, 0, 0], ["P", "4b", 0, 0.3198, 0.25], ["O", "8c", 0.0272, 0.1984, 0.0664], ["O", "8c", 0.1773, 0.4463, 0.2827]], "relaxed_in": "r²SCAN", "starting_structure": "a measured one from the Crystallography Open Database"}, "values": {"net_doping_per_cm3": [1e+18, 1e+19, 1e+20, 1e+21], "seebeck_coefficient_microvolt_per_K": {"300 K": [772, 574, 378, 193], "600 K": [840, 642, 443, 246], "900 K": [870, 672, 474, 275]}, "seebeck_coefficient_with_scattering_by_density_of_states_microvolt_per_K": {"300 K": [653, 455, 262, 102], "600 K": [783, 585, 388, 200], "900 K": [845, 647, 449, 255]}, "seebeck_coefficient_by_axis_microvolt_per_K": {"a": {"300 K": [772, 574, 378, 189], "600 K": [830, 631, 433, 234], "900 K": [856, 658, 459, 260]}, "b": {"300 K": [747, 549, 355, 183], "600 K": [852, 653, 455, 261], "900 K": [888, 690, 492, 294]}, "c": {"300 K": [782, 584, 387, 200], "600 K": [846, 648, 450, 252], "900 K": [877, 679, 481, 282]}}, "conductivity_over_relaxation_time_1e18_per_ohm_m_s": {"300 K": [0.0047, 0.047, 0.46, 4.2], "600 K": [0.0028, 0.028, 0.28, 2.7], "900 K": [0.002, 0.02, 0.2, 1.9]}, "conductivity_over_relaxation_time_by_axis_1e18_per_ohm_m_s": {"a": {"300 K": [0.0064, 0.064, 0.64, 5.8], "600 K": [0.0037, 0.037, 0.37, 3.5], "900 K": [0.0026, 0.025, 0.25, 2.4]}, "b": {"300 K": [0.0021, 0.021, 0.2, 1.7], "600 K": [0.0012, 0.012, 0.12, 1.1], "900 K": [0.00095, 0.0095, 0.095, 0.92]}, "c": {"300 K": [0.0055, 0.055, 0.54, 5.0], "600 K": [0.0035, 0.035, 0.35, 3.3], "900 K": [0.0026, 0.026, 0.26, 2.5]}}, "fermi_level_below_the_valence_band_top_eV": {"300 K": [-0.16, -0.1, -0.04, 0.03], "600 K": [-0.4, -0.28, -0.16, -0.03], "900 K": [-0.65, -0.47, -0.29, -0.11]}, "conductivity_mass_in_electron_masses": {"300 K": [6.0, 6.1, 6.1, 6.8], "600 K": [9.9, 9.9, 10, 11], "900 K": [14, 14, 14, 14]}, "seebeck_mass_in_electron_masses": {"300 K": [8.7, 8.7, 8.8, 9.0], "600 K": [7.3, 7.3, 7.3, 7.0], "900 K": [6.2, 6.2, 6.2, 6.0]}, "highest_power_factor_over_relaxation_time_1e10_W_per_m_K2_s": {"300 K": 16, "600 K": 16, "900 K": 15}, "doping_at_that_power_factor_per_cm3": {"300 K": 1e+21, "600 K": 1e+21, "900 K": 1e+21}, "seebeck_coefficient_at_that_power_factor_microvolt_per_K": {"300 K": 193, "600 K": 246, "900 K": 275}, "gap_of_these_bands_eV": 5.36}, "ground_state": {"method": "r²SCAN", "program": "dft", "energy_above_hull_meV_per_atom": 8, "magnetic_order": "none"}, "notes_on_the_results": {"notes": ["The holes are so heavy that they may hop rather than move in bands, which the calculation assumes.", "The bands have a gap of 5.36 eV, against a gap of 5.36 eV without spin–orbit coupling.", "Within 0.3 eV of their top, the valence bands have maxima at Γ (one valley), at the zone-boundary point k = (0, 1, 0.5) (one valley, shared by 2 bands, 0.04 eV lower) and at a point near k = (0.64, 0, 0) (2 valleys, 0.28 eV lower). Here k is in the reciprocal axes of the conventional cell. Valleys with a barrier of under 15 meV between them count as one.", "The highest power factor is sought among the dopings of 10¹⁷ to 10²¹ per cm³ that give the coefficient the carriers' own sign, and leave the Fermi level within 0.5 eV of the gap. At 300, 600 and 900 K it is still rising at one of those limits.", "The remaining notes are on the crystal's structure and ground state.", "The crystal lies 8 meV per atom above another structure of this formula, a measured one (COD 1518035) in space group P3_121."]}, "run_times": {"this_property": ["r²SCAN+SOC single point with band energies, 3 runs (12 atoms, 72 k-points): from 13 s (bands at 27 k-points) to 21 s (bands at 62 k-points) on 16 vCPUs (AMD EPYC), summing to 48 s.", "BoltzTraP2, band interpolation and Boltzmann transport (12 atoms, 14 bands, 111 irreducible k-points): 5 s on 4 vCPUs (AMD EPYC).", "BoltzTraP2, band interpolation and search for valleys (12 atoms, 14 bands, 111 irreducible k-points): 2 s on 4 vCPUs (AMD EPYC).", "Together these used 13 vCPU-minutes."]}}